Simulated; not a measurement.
{"formula": "Ca4Te3Se", "space_group": "Cmmm", "property": "effective masses", "method": {"name": "r²SCAN+rVV10 without spin–orbit coupling or phonons, as the bare bands' conductivity masses, averaged over each edge's carriers at 300 K", "program": "The DFT code and BoltzTraP2 26.3.1", "known_error": "In our tests against HSE06 with spin–orbit coupling, r²SCAN's mean masses were 8% off for the electrons of 12 semiconductors and 13% off for the holes of nine, which were mostly too light."}, "notes": ["A carrier's mass is the harmonic mean over directions.", "The distance to the next band is the least at one k-point, among the states within 0.1 eV of the edge.", "Spin–orbit coupling on its heavy atoms can change the masses markedly.", "The remaining notes are on the crystal's structure and ground state.", "The gap in r²SCAN+rVV10 is typically 20 to 30% too narrow, by our tests.", "With spin–orbit coupling a gap in r²SCAN+rVV10 is usually too narrow, so it needn't be nearer the real one than the gap without."], "values": {"electron_mass_mₑ": 0.38, "electron_masses_by_direction_mₑ": {"along c": 0.37, "along a": 0.37, "along b": 0.42}, "electron_density_of_states_mass_mₑ": 0.82, "effective_density_of_conduction_states_at_300_K_per_cm3": 1.9e+19, "conduction_bottom_at": "Γ", "distance_to_the_next_conduction_band_eV": 0.01, "hole_mass_mₑ": 0.58, "hole_masses_by_direction_mₑ": {"along c": 0.41, "along b": 0.71, "along a": 0.75}, "hole_density_of_states_mass_mₑ": 0.65, "effective_density_of_valence_states_at_300_K_per_cm3": 1.3e+19, "valence_top_at": "Γ", "distance_to_the_next_valence_band_eV": 0.0}, "structure": {"cell": {"a": 8.831, "b": 12.479, "c": 4.412}, "sites": [["Ca", "4g", 0.2392, 0, 0], ["Ca", "4j", 0, 0.2441, 0.5], ["Te", "2c", 0.5, 0, 0.5], ["Te", "4e", 0.25, 0.25, 0], ["Se", "2d", 0, 0, 0.5]], "relaxed_in": "r²SCAN+rVV10", "starting_structure": "a calculated one from the Alexandria database"}, "ground_state": {"method": "r²SCAN+rVV10", "program": "dft", "energy_above_hull_meV_per_atom": 21, "magnetic_order": "none"}, "run_times": {"this_property": ["r²SCAN+rVV10 single point with band energies (8 atoms, 45 k-points, bands at 48 k-points): 16 s on 4 vCPUs (AMD EPYC).", "r²SCAN+rVV10 single point with band energies, 5 runs (8 atoms, 45 k-points): from 10 s (bands at 173 k-points) to 14 s (bands at 255 k-points) on 16 vCPUs (AMD EPYC), summing to 59 s.", "BoltzTraP2, band interpolation and Boltzmann transport (8 atoms, 5 bands, 699 irreducible k-points): 20 s on 4 vCPUs (AMD EPYC).", "Together these used 18 vCPU-minutes."]}}